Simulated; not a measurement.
{"formula": "VNi2Cu", "space_group": "P4/mmm", "property": "electric field gradients and quadrupole couplings", "method": {"name": "r²SCAN", "program": "our DFT code", "known_error": "In our tests on 74 crystals, none a known magnet or with a U, 83 quadrupole couplings lay typically 10% from the measured ones, but small ones can be far off, and in four salts with nearly degenerate d orbitals Fe's Mössbauer splittings were mostly 1.6 to 3 times too large."}, "notes": ["The gradients are for atoms at rest. Vzz is the tensor's principal value of largest size. A coupling is the size of eQVzz/h, for the isotope's tabulated quadrupole moment Q (Stone, IAEA, INDC(NDS)-0833, 2021).", "The gradient at Ni is less sure than the known error says. In our repeats of gradients over 0.3 × 10²¹ V/m² that passed our other checks, our DFT code's and VASP's sizes differed by over a quarter at 17 of 48 sites of Ni and 12 of 44 of Ir, against 4% of all others.", "The gradients are those of the magnetic state, whose order, uneven filling of the orbitals or slight distortion can give a site a gradient or an asymmetry that the structure's symmetry forbids. Where it makes a site's atoms differ, the largest is given. An NQR line leaves out the hyperfine field of that order, which would split it."], "caution": "Some of these results are doubtful; see the notes after them.", "values": {"sites": {"V": {"Vzz_1e21_V_per_m2": 0.72, "asymmetry": 0.0, "isotope": "51V", "quadrupole_coupling_size_MHz": 0.908, "highest_NQR_line_MHz": 0.195}, "Ni": {"Vzz_1e21_V_per_m2": 1.0, "asymmetry": 0.0, "isotope": "61Ni", "quadrupole_coupling_size_MHz": 3.91, "highest_NQR_line_MHz": 1.95}, "Cu": {"Vzz_1e21_V_per_m2": 1.04, "asymmetry": 0.0, "Vzz_axis": "along c", "isotope": "63Cu", "quadrupole_coupling_size_MHz": 5.54, "highest_NQR_line_MHz": 2.77}}}, "structure": {"cell": {"a": 2.538, "c": 6.993}, "sites": [["V", "1a", 0, 0, 0], ["Ni", "2h", 0.5, 0.5, 0.2515], ["Cu", "1b", 0, 0, 0.5]], "relaxed_in": "r²SCAN", "starting_structure": "a calculated one from the Alexandria database"}, "ground_state": {"method": "r²SCAN", "program": "our DFT code", "energy_above_hull_meV_per_atom": 90, "magnetic_order": "ferromagnetic", "kind_of_order_is_decided_in_this_method": false}, "notes_on_the_results": {"notes": ["By Löwdin's projections, Cu's d orbitals hold 9.76 electrons, and dxy + dx²−y² − (dxz + dyz)/2 − dz² is +0.01, with z along the axis of Vzz. These counts move charge from anions to cations, so they compare only between sites with like neighbours, and to about 0.03 electron. A positive imbalance makes Vzz more positive, but uneven p orbitals, which aren't counted, often outweigh it.", "At V and Ni, a coarser mesh of k-points may change the gradient by up to a quarter, or by 0.04 × 10²¹ V/m² where it is small.", "The remaining notes are on the crystal's structure and ground state.", "The magnetic order is undecided, since the lowest states are too close to rank with confidence. DFT often gives a metal weak moments that the real one lacks, so this one's may not be real."]}, "run_times": {"this_property": ["Our DFT code, r²SCAN single point with electric field gradients, 2 runs (4 atoms, spin-polarised): 56 s (8,192 k-points) and 2.1 min (21,142 k-points) on 16 vCPUs (AMD EPYC).", "Our DFT code, r²SCAN single point (4 atoms, 4,732 k-points, spin-polarised): 2.3 min on 4 vCPUs (AMD EPYC).", "Together these used 58 vCPU-minutes."]}}